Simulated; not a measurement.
{"formula": "CaCu9Sn2", "space_group": "P4/mbm", "property": "Bader charges", "method": {"name": "r²SCAN, with Bader's analysis of the density", "program": "our DFT code", "known_error": "In our tests on over 100 crystals, our DFT code's and VASP's mean charges of an element differed by 0.01 e in the median, and by about 0.3 e at most, in perchlorates, where our DFT code's match a calculation with all the electrons."}, "notes": ["Sites are numbered by element in the order of the structure's list, and are given only where an element's atoms differ by 0.05 e or more.", "A Bader charge is not an oxidation state: in a salt it's usually smaller, and in an alloy it also counts how the atoms share the space.", "Our own script averages the atoms' charges, and gives any maximum of the density on a bond between two like atoms of a non-metal or metalloid to those atoms.", "Electrons between the atoms, as in an electride, count as an atom's unless the density has a maximum there.", "The values leave out spin–orbit coupling."], "values": {"mean_charges_e": {"Ca": 1.4, "Cu": -0.17, "Sn": 0.08}, "charges_of_unlike_sites_e": {"Cu1": -0.1, "Cu2": -0.17, "Cu3": -0.19}, "mean_basin_volumes_Å3": {"Ca": 13.1, "Cu": 13.5, "Sn": 20.5}}, "structure": {"cell": {"a": 8.365, "c": 5.008}, "sites": [["Ca", "2a", 0, 0, 0], ["Cu", "2c", 0, 0.5, 0.5], ["Cu", "8j", 0.0681, 0.2047, 0.5], ["Cu", "8k", 0.1721, 0.6721, 0.246], ["Sn", "4g", 0.3716, 0.8716, 0]], "relaxed_in": "r²SCAN", "starting_structure": "a calculated one from the Alexandria database"}, "ground_state": {"method": "r²SCAN", "program": "our DFT code", "energy_above_hull_meV_per_atom": 41, "magnetic_order": "none"}, "run_times": {"this_property": ["Our DFT code, r²SCAN single point with Bader charges (24 atoms, 250 k-points): 61 s on 16 vCPUs (Intel Xeon)."]}}